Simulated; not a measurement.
{"formula": "CoO", "space_group": "R-3m", "property": "a first look at the mean thermal expansion and, from orthorhombic up, each axis's", "method": {"name": "quasi-harmonic phonons in a learned potential, starting from the crystal as relaxed in r²SCAN+U (U = 2.3 eV on Co)", "program": "the learned potential PET-OMat", "settings": {"potential": "PET-OMat"}, "run_in": "PET-OMat", "by_quantity": ["bulk modulus: PET-OMat, Reuss's bound at 300 K, on a structure that the potential relaxed and DFT didn't", "Grüneisen parameter, linear thermal expansion: PET-OMat, quasi-harmonic to first order, on a structure that the potential relaxed and DFT didn't, at 300 K", "heat capacity: PET-OMat, quasi-harmonic to first order, at constant pressure, on a structure that the potential relaxed and DFT didn't, at 300 K", "mean linear thermal expansion: PET-OMat, quasi-harmonic to first order, on a structure that the potential relaxed and DFT didn't"], "in_general": "The potential, not DFT, relaxes the crystal, whose phonons are calculated with it pulled and pushed. Grüneisen's relation gives the expansion, at the volume of 0 K. A potential's phonons can change erratically with strain. Which axis expands most is often wrong. The potential gives the forces and stresses. Our own scripts relax the crystal and take its compliance and force constants by finite differences, phonopy interpolates those, and the scripts sum over the modes.", "caveats": ["This first-order formula was chosen here over the full quasi-harmonic one because it matched measured expansions better, and this crystal may have been among those compared."]}, "structure": {"cell": {"a": 3.025, "c": 7.321}, "sites": [["Co", "3a", 0, 0, 0], ["O", "3b", 0, 0, 0.5]], "relaxed_in": "r²SCAN+U (U = 2.3 eV on Co)", "starting_structure": "a measured one from the Crystallography Open Database"}, "values": {"mean_linear_thermal_expansion_at_300_K_by_a_learned_potential_in_10⁻⁶/K": 13.2, "mean_linear_thermal_expansion_from_300_to_1000_K_by_a_learned_potential_in_10⁻⁶/K": 14.8, "mean_Grüneisen_parameter_at_300_K_by_a_learned_potential": 1.71, "thermal_pressure_coefficient_at_300_K_by_a_learned_potential_in_MPa/K": 6.11, "Reuss_bulk_modulus_at_300_K_by_a_learned_potential_in_GPa": "149.9 (and 161.3 at 0 K without vibrations)", "heat_capacity_at_constant_pressure_at_300_K_by_a_learned_potential_in_J/(K·mol_of_atoms)": 21.9, "thermal_expansion_along_a_at_300_K_by_a_learned_potential_in_10⁻⁶/K": 13.2, "thermal_expansion_along_b_at_300_K_by_a_learned_potential_in_10⁻⁶/K": 13.2, "thermal_expansion_along_c_at_300_K_by_a_learned_potential_in_10⁻⁶/K": 13.2}, "notes_on_the_results": {"notes": ["Thermal expansion, quasi-harmonic to first order, in the learned potential PET-OMat, which learned PBE. The potential itself relaxed the crystal, to 9.87 Å³ per atom and space group Fm-3m, and every value here is for that structure, which DFT didn't relax. The phonons are on a dense mesh, with the crystal pulled and pushed a little. It leaves out electrons, spins, defects, melting and other changes of phase, and any anharmonicity beyond the modes' shift with strain. PET-OMat learned the oxides and fluorides of Co with a Hubbard U. PET-OMat takes no spins as input, and learned mostly from parallel ones.", "Structure as PET-OMat, and not DFT, relaxed it: {\"group\": \"Fm-3m\", \"cell\": {\"a\": 4.291}, \"sites\": [[\"Co\", \"4a\", 0, 0, 0], [\"O\", \"4b\", 0.5, 0.5, 0.5]]} Neighbours: Co has 6 O at 2.15 Å [CoO₆ octahedron]. O has 6 Co at 2.15 Å. The shortest Co–Co distance is 3.03 Å.", "At 300 K the mean linear coefficient is 13.2 × 10⁻⁶/K. The mean coefficient is 5.2 at 100 K, 10.9 at 200 K, 14.1 at 400 K, 14.6 at 500 K, 15.1 at 700 K and 15.3 at 1000 K, and averages 14.8 from 300 to 1000 K. The modes and the stiffness are kept as at 0 K, so a real crystal's coefficient usually rises further when hot.", "At 300 K the coefficient is the mean Grüneisen parameter, 1.71, times the heat capacity, 3.57 J/(K cm³), over three times the bulk modulus, 154.6 GPa by Reuss's bound, all at the volume that zero-point motion gives at 0 K. The first two multiply to the thermal pressure coefficient, by which the pressure rises at fixed volume: 6.11 MPa/K.", "The lower half of the modes, at 173 cm⁻¹ on average and with 89% of their kinetic energy on Co, have a Grüneisen parameter of 1.23, and add 5.2 × 10⁻⁶/K to the mean coefficient. For the upper half (363 cm⁻¹, 89% on O) those are 2.29 and 8.0.", "Zero-point motion changes the static crystal's volume by +0.96%, and warming to 300 K by a further +0.67%. That takes the bulk modulus from the static crystal's 161.3 GPa to 149.9. The heat capacity at 300 K is 21.4 J/(K·mol of atoms) at constant volume, and 21.9 at constant pressure."]}, "run_times": {"this_calculation": ["The learned potential PET-OMat, relaxation (4 atoms): 7 s on 4 vCPUs (AMD EPYC).", "The learned potential PET-OMat, relaxation, and quasi-harmonic phonons in supercells (2-atom unit cell): 21 s on 4 vCPUs (AMD EPYC).", "Together these used 1.9 vCPU-minutes."]}}